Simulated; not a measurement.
{"formula": "BiScO3", "space_group": "C2/c", "property": "phonon spectrum", "method": {"name": "harmonic phonons by finite displacements in r²SCAN", "program": "The DFT code for the forces and phonopy 4.13 for the interpolation, with our own scripts for the force constants and sums", "known_error": "In our tests of r²SCAN on insulators without moments, the highest optical frequency at Γ, without any longitudinal shift, was typically 1.3% from the measured one (91 crystals) and the entropy at 298 K 1.2% (62), with nine in ten within about 6 and 4%, but one soft polar mode was 30% too low."}, "notes": ["The force constants are from frozen waves at 6 distinct wavevectors, on a superlattice that is at least 11 Å across.", "The LO–TO splitting is from Born charges and ε∞ found by perturbation theory with r²SCAN.", "The sums over the modes are given whether or not the crystal survives to each temperature, and leave out anharmonicity and thermal expansion.", "An instability between the calculated wavevectors could be missed, as could a weak one to a uniform strain.", "The Debye temperature is that of a Debye spectrum with the same mean frequency, and can lie far from the usual one, which rests on the sound waves.", "The dispersion's lines are in the reciprocal axes of the conventional cell, and run from Γ up to the wave that doubles the primitive cell. A point with * is interpolated, which is least sure for the lowest branches, and can make a real mode imaginary. At ζ = 0 the longitudinal modes have their shift for that direction.", "Wavevectors q are in the reciprocal axes of the conventional cell.", "The vibrations are calculated without spin–orbit coupling, which can shift them with such heavy atoms.", "The remaining notes are on the crystal's structure and ground state.", "With spin–orbit coupling a gap in r²SCAN is usually too narrow, so it needn't be nearer the real one than the gap without."], "values": {"has_imaginary_modes": false, "highest_frequency_cm-1": 662, "optical_frequencies_at_gamma_cm-1": [49, 56, 56, 64, 76, 77, 91, 97, 103, 115, 121, 125, 159, 206, 209, 212, 222, 235, 238, 247, 259, 261, 274, 284, 285, 285, 297, 304, 310, 325, 331, 332, 354, 354, 361, 364, 369, 371, 400, 406, 420, 423, 425, 432, 441, 457, 460, 464, 490, 507, 512, 525, 526, 544, 639, 651, 662], "frequencies_at_zone_boundary_cm-1": {"q = (0, 0, 1/2)": [38, 38, 45, 45, 71, 71, 72, 72, 84, 84, 90, 90, 109, 109, 167, 167, 186, 186, 221, 221, 240, 240, 252, 252, 259, 259, 291, 291, 304, 304, 316, 316, 330, 330, 349, 349, 356, 356, 371, 371, 394, 394, 416, 416, 433, 433, 447, 447, 471, 471, 480, 480, 521, 521, 534, 534, 638, 638, 658, 658], "q = (1/2, 1/2, 0)": [48, 62, 63, 68, 72, 73, 74, 81, 89, 96, 101, 109, 121, 147, 173, 178, 192, 193, 205, 213, 221, 231, 235, 250, 255, 257, 269, 289, 294, 305, 311, 320, 325, 327, 332, 356, 358, 379, 391, 396, 401, 402, 412, 423, 428, 441, 451, 457, 470, 473, 479, 495, 507, 527, 542, 558, 608, 625, 638, 641], "q = (1, 0, 0)": [50, 54, 62, 64, 74, 80, 82, 83, 83, 94, 94, 96, 104, 122, 148, 161, 174, 195, 211, 221, 228, 241, 258, 259, 267, 277, 277, 284, 295, 298, 307, 315, 317, 339, 346, 359, 371, 384, 385, 388, 389, 407, 410, 414, 434, 442, 452, 454, 464, 486, 488, 496, 515, 518, 540, 553, 588, 636, 643, 645], "q = (1/2, 1/2, 1/2)": [52, 53, 60, 66, 70, 73, 76, 86, 86, 88, 100, 120, 123, 153, 165, 173, 191, 201, 204, 216, 222, 225, 234, 255, 258, 271, 273, 287, 289, 298, 315, 321, 326, 329, 341, 341, 358, 376, 388, 392, 404, 408, 409, 422, 422, 441, 450, 457, 467, 478, 487, 491, 498, 538, 544, 556, 605, 632, 636, 641], "q = (1, 0, 1/2)": [55, 55, 67, 67, 76, 76, 80, 80, 92, 92, 99, 99, 124, 124, 161, 161, 166, 166, 215, 215, 240, 240, 257, 257, 265, 265, 284, 284, 298, 298, 308, 308, 325, 325, 362, 362, 378, 378, 385, 385, 392, 392, 421, 421, 431, 431, 445, 445, 478, 478, 504, 504, 512, 512, 546, 546, 608, 608, 647, 647]}, "dispersion_cm-1": {"(ζ, 0, 0)": {"ζ = 0": [0, 0, 0, 49, 55, 64, 76, 77, 84, 91, 97, 103, 115, 121, 125, 170, 206, 209, 213, 223, 237, 238, 259, 261, 261, 274, 284, 285, 297, 299, 304, 325, 331, 332, 332, 354, 361, 364, 368, 371, 400, 406, 410, 420, 423, 432, 441, 457, 460, 460, 485, 490, 512, 522, 525, 544, 626, 639, 651, 662], "ζ = 1/2*": [40, 45, 54, 58, 71, 71, 75, 83, 85, 90, 91, 100, 111, 123, 153, 171, 173, 182, 221, 223, 229, 241, 247, 260, 265, 269, 285, 288, 296, 299, 311, 321, 322, 335, 351, 356, 361, 368, 384, 389, 390, 400, 407, 419, 426, 437, 443, 455, 471, 473, 481, 489, 515, 524, 532, 547, 616, 625, 647, 659], "ζ = 1": [50, 54, 62, 64, 74, 80, 82, 83, 83, 94, 94, 96, 104, 122, 148, 161, 174, 195, 211, 221, 228, 241, 258, 259, 267, 277, 277, 284, 295, 298, 307, 315, 317, 339, 346, 359, 371, 384, 385, 388, 389, 407, 410, 414, 434, 442, 452, 454, 464, 486, 488, 496, 515, 518, 540, 553, 588, 636, 643, 645]}, "(0, ζ, 0)": {"ζ = 0": [0, 0, 0, 49, 55, 56, 67, 77, 77, 91, 97, 103, 115, 125, 133, 159, 206, 212, 213, 222, 235, 238, 247, 259, 261, 277, 284, 285, 295, 297, 304, 310, 325, 331, 353, 354, 361, 364, 369, 371, 391, 400, 406, 420, 425, 432, 439, 457, 460, 464, 490, 507, 512, 525, 526, 544, 602, 641, 651, 662], "ζ = 1/2*": [54, 61, 63, 68, 72, 73, 77, 79, 83, 95, 97, 105, 122, 142, 180, 181, 185, 194, 211, 216, 225, 232, 240, 241, 248, 271, 275, 278, 299, 308, 315, 315, 328, 328, 335, 355, 361, 367, 377, 397, 402, 409, 411, 427, 434, 439, 440, 461, 466, 472, 477, 503, 505, 535, 544, 550, 613, 624, 632, 642], "ζ = 1": [50, 54, 62, 64, 74, 80, 82, 83, 83, 94, 94, 96, 104, 122, 148, 161, 174, 195, 211, 221, 228, 241, 258, 259, 267, 277, 277, 284, 295, 298, 307, 315, 317, 339, 346, 359, 371, 384, 385, 388, 389, 407, 410, 414, 434, 442, 452, 454, 464, 486, 488, 496, 515, 518, 540, 553, 588, 636, 643, 645]}, "(0, 0, ζ)": {"ζ = 0": [0, 0, 0, 49, 55, 56, 64, 76, 88, 91, 97, 103, 115, 121, 125, 175, 206, 209, 213, 223, 235, 238, 251, 259, 261, 274, 284, 285, 297, 303, 304, 325, 327, 332, 341, 354, 354, 361, 364, 371, 400, 406, 420, 421, 423, 432, 441, 457, 460, 460, 482, 490, 512, 524, 525, 544, 639, 639, 651, 662], "ζ = 1/4*": [24, 25, 45, 45, 53, 65, 69, 73, 82, 89, 92, 104, 110, 113, 142, 177, 193, 202, 215, 226, 236, 239, 248, 255, 262, 267, 286, 291, 301, 303, 305, 325, 327, 336, 339, 352, 352, 364, 368, 370, 395, 400, 418, 419, 428, 433, 442, 453, 464, 468, 479, 488, 518, 523, 525, 542, 638, 638, 653, 661], "ζ = 1/2": [38, 38, 45, 45, 71, 71, 72, 72, 84, 84, 90, 90, 109, 109, 167, 167, 186, 186, 221, 221, 240, 240, 252, 252, 259, 259, 291, 291, 304, 304, 316, 316, 330, 330, 349, 349, 356, 356, 371, 371, 394, 394, 416, 416, 433, 433, 447, 447, 471, 471, 480, 480, 521, 521, 534, 534, 638, 638, 658, 658]}}, "density_of_states": {"bin_width_cm-1": 40, "percent_of_modes": [1, 12, 9, 3, 6, 7, 8, 9, 8, 7, 8, 7, 5, 5, 0, 4, 2]}, "mean_frequency_cm-1": 307, "mean_frequency_by_element_cm-1": {"Bi": 103, "Sc": 279, "O": 384}, "debye_temperature_of_the_mean_frequency_K": 588, "widest_gap_cm-1": 30, "branch_groups": [{"branches": 56, "range_cm-1": [0, 558], "kinetic_energy_percent": {"O": 58, "Bi": 21, "Sc": 21}}, {"branches": 4, "range_cm-1": [588, 662], "kinetic_energy_percent": {"O": 93}}], "zero_point_energy_meV_per_atom": 57.0, "vibrational_free_energy_meV_per_atom": {"50 K": 57, "100 K": 54, "200 K": 42, "298 K": 23, "600 K": -76, "1000 K": -264}, "vibrational_entropy_J_per_K_mol_atoms": {"50 K": 2.4, "100 K": 6.9, "200 K": 15.7, "298 K": 23.1, "600 K": 38.6, "1000 K": 50.9}, "isochoric_heat_capacity_J_per_K_mol_atoms": {"50 K": 4.2, "100 K": 9.1, "200 K": 16.6, "298 K": 20.2, "600 K": 23.6, "1000 K": 24.4}, "isochoric_specific_heat_at_298_K_J_per_g_K": 0.335, "mean_on_site_force_constant_N_per_m": {"Bi": 215, "Sc": 234, "O": 159}, "rms_displacement_along_one_axis_at_298_K_Å": {"Bi": 0.082, "Sc": 0.07, "O": 0.096}, "rms_displacement_along_one_axis_at_0_K_Å": {"Bi": 0.032, "Sc": 0.041, "O": 0.06}, "rms_displacement_by_axis_at_298_K_Å": {"Bi": {"a": 0.086, "b": 0.078, "c": 0.083}, "Sc": {"a": 0.071, "b": 0.072, "c": 0.068}, "O": {"a": 0.099, "b": 0.095, "c": 0.092}}}, "structure": {"cell": {"a": 9.889, "b": 5.834, "c": 10.063, "beta": 108.47}, "sites": [["Bi", "8f", 0.1354, 0.1826, 0.6337], ["Sc", "4c", 0.25, 0.25, 0], ["Sc", "4e", 0, 0.2479, 0.25], ["O", "8f", 0.0809, 0.182, 0.082], ["O", "8f", 0.1474, 0.0317, 0.8344], ["O", "8f", 0.1602, 0.4642, 0.3673]], "relaxed_in": "r²SCAN", "starting_structure": "a calculated one from the Materials Project"}, "ground_state": {"method": "r²SCAN", "program": "dft", "energy_above_hull_meV_per_atom": 25, "magnetic_order": "none"}, "notes_on_the_results": {"notes": ["The optical frequencies at Γ are without the shift of the longitudinal modes, which takes none above the highest.", "The zone's boundary is listed only where a wave doubles the cell. The softest mode there has 84% of its kinetic energy on Bi and 10% on O, and moves the atoms mostly along a. Bi moves furthest.", "The remaining notes are on the crystal's structure and ground state.", "The crystal's relaxation began in space group Cc with 20 atoms in the primitive cell, and ended within 0.03 Å of the higher symmetry of space group C2/c.", "Without spin–orbit coupling, a wide gap in r²SCAN of an oxide of Bi is typically within about 10% of the measured edge of absorption."]}, "run_times": {"this_property": ["r²SCAN single point (20 atoms, 72 k-points): 22 s on 4 vCPUs (AMD EPYC).", "r²SCAN single point, 144 runs: from 9 s (20 atoms, 72 k-points) to 48 s (40 atoms, 36 k-points) on 16 vCPUs (AMD EPYC), summing to 78 min.", "r²SCAN DFPT permittivity and Born charges with their ground state (20 atoms, 32 k-points, further k-points of its own for the field's response): 78 s on 16 vCPUs (Intel Xeon).", "phonopy, phonon spectrum and thermal properties from given force constants (20 atoms): 8 s on 4 vCPUs (AMD EPYC).", "phonopy, phonon density of states from given force constants (20 atoms): 5 s on 4 vCPUs (AMD EPYC).", "phonopy, phonon dispersion from given force constants (20 atoms): 2 s on 4 vCPUs (AMD EPYC).", "Together these used 21 vCPU-hours."]}}